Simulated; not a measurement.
{"material": "amorphous SiO₂/largely crystalline HfO₂ with an oxide layer of 50% Rb and 50% Zr", "family": "dipole layers between amorphous silica and largely crystalline hafnia", "design": {"dopant": "Rb", "codopant": "Zr", "share": 50}, "added_cations_1e14_per_cm2": {"Rb": 3.63, "Zr": 3.63}, "method": "Learned potentials made this structure. NEP89 quenched the two films, and PET-MAD relaxed them, and then, with every mass set to 25 u, melted the middle of the stack at 5000 K, held it at 3200 K for 4.5 ps, cooled it to 1400 K in 9 ps and then to 100 K, and relaxed it. r²SCAN at 500 eV (PAW, Γ point, dipole correction) then relaxed it for up to 12 steps, towards 0.12 eV/Å. Atoms tagged 0 stayed where the potentials put them, and those tagged 2 moved as one body. The undoped stacks' and crystalline oxides' values were calculated beforehand in the DFT code, with the same PAW files. A threshold shift is the vacuum step of a blank, which is the same stack with a layer of HfO₂, less this stack's.", "check_against_measurements": "This method missed its check: for six elements, differences between mean shifts were 0.32 V off, where 0.25 was allowed and predicting no change gives 0.44. That supports a large change's direction, and not its size. The other quantities are unchecked. No measured shift was compared for Rb. No measured shift was compared for Zr.", "limits": "There is no silicon channel, gate metal or fixed charge, and the layer was put at the interface by hand. The potentials have no explicit long-range electrostatics. PET-MAD's energies favour large dipoles more than r²SCAN's do, so it probably exaggerates differences between layers. The slab's free faces can set its gap. The melt's height is fixed by an assumed volume for each oxide, which the added thickness mostly repeats.", "note": "This is one small glass. Its step scatters from glass to glass by 0.6 to 1.2 V, depending on the layer, so only the mean of many is a prediction. A state's shares are as the DFT code divides it among the atoms, and another division would give other shares.", "zero_of_the_shifts": "The blank only adds HfO₂ to HfO₂, which should shift nothing, yet its vacuum step lies 0.26 ± 0.05 V from that of the stack with no layer, for an unknown cause. So the zero of these shifts is unsure by about that much, and those from the blank were mostly more negative than the measured ones.", "threshold_shift_of_all_cells_V": {"mean": -1.13, "standard_error": 0.084, "cells": 127, "mean_from_the_stack_with_no_layer": -0.869}, "r2SCAN": {"vacuum_step_hafnia_less_silica_eV": -0.454, "slab_gap_eV": 3.446, "highest_filled_state_shares": {"O": 0.93, "Si": 0.05, "Hf": 0.0, "Zr": 0.0, "Rb": 0.01}, "lowest_empty_state_shares": {"O": 0.51, "Si": 0.04, "Hf": 0.23, "Zr": 0.13, "Rb": 0.1}, "threshold_shift_V": -1.442, "largest_force_left_eV_per_angstrom": 0.058, "dopants": {"Rb": {"effective_coordination_number": 6.63, "oxygen_bond_angstrom": 2.991, "share_of_its_oxygens_on_Si": 0.76, "share_of_its_oxygens_on_Hf": 0.31}, "Zr": {"effective_coordination_number": 5.93, "oxygen_bond_angstrom": 2.129, "share_of_its_oxygens_on_Si": 0.39, "share_of_its_oxygens_on_Hf": 0.5}}, "Si_O_Si_bridges": 41, "oxygens_on_one_Si": 14, "O_O_bonds": 0}, "structure_from_the_learned_potentials": {"cell_angstrom": [10.5, 10.5, 29.0], "elements": "O O O O Si Si O Si Si Si Si O O Si O O O O Si O O O Si O O O Si Si O Si Si Si Si O O O O Si O O O Si O Si O O O O Si O O O O O O Si Si O Si O O O O O Si O O O O Si O O Hf O O O O O O O O O O O O O O Hf O Hf O Hf O O Hf O O O O O Hf Hf O Hf O O O O O Hf O Hf Hf Hf O Hf O Hf O Hf O O O O O O Hf Hf Hf O Hf O O O Hf Hf Hf O O O O Hf Hf O Zr O O Zr O O O Rb Zr O O O Zr O Rb O Rb Rb", "tags": "111001101011111101001001001001000101011101111011100000110100111010100101112111121122211222112212121121212222222112221212121211122212112121121112111111111111111111", "positions_angstrom": [[1.921, 4.214, 10.99], [1.404, 9.0, 11.372], [5.596, 0.586, 12.778], [1.158, 9.436, 7.091], [10.282, 9.322, 7.897], [6.392, 7.111, 12.333], [1.565, 6.018, 16.321], [3.871, 9.848, 6.405], [2.192, 3.342, 12.347], [7.702, 5.45, 6.356], [3.842, 0.203, 9.31], [4.029, 7.319, 10.64], [1.064, 6.576, 10.206], [0.193, 9.911, 13.969], [3.87, 9.168, 12.666], [0.755, 2.822, 12.857], [6.388, 6.367, 6.157], [3.134, 2.058, 12.034], [8.786, 3.986, 8.749], [4.925, 8.612, 6.235], [10.316, 4.557, 9.091], [4.45, 1.598, 8.726], [5.206, 7.167, 6.918], [10.405, 0.894, 10.937], [5.641, 7.363, 8.483], [8.546, 9.056, 5.317], [1.087, 7.43, 11.589], [4.771, 2.083, 7.213], [7.656, 3.997, 5.622], [1.216, 5.016, 9.743], [1.164, 9.407, 5.479], [3.706, 4.853, 7.813], [9.131, 0.048, 5.72], [4.725, 5.058, 9.12], [3.899, 6.18, 6.877], [8.059, 3.59, 10.058], [9.299, 10.493, 7.349], [9.782, 3.426, 13.061], [6.585, 8.654, 11.876], [10.153, 7.304, 12.251], [9.624, 7.906, 7.436], [0.956, 10.246, 10.465], [2.307, 6.943, 12.551], [9.051, 0.768, 11.868], [5.048, 10.222, 10.309], [0.422, 7.996, 5.071], [2.353, 0.396, 9.961], [6.329, 6.25, 10.912], [5.15, 6.501, 9.788], [3.931, 3.467, 6.981], [6.352, 2.299, 7.081], [4.395, 0.877, 6.17], [0.125, 0.099, 5.013], [2.744, 9.601, 5.22], [9.47, 10.037, 12.847], [3.127, 3.391, 15.148], [9.46, 7.758, 5.801], [1.69, 10.402, 13.572], [7.792, 2.586, 6.427], [8.871, 6.288, 5.58], [9.55, 4.821, 12.301], [8.788, 2.16, 12.712], [7.518, 6.642, 13.379], [8.246, 1.367, 5.438], [6.163, 10.209, 11.553], [8.867, 2.793, 7.638], [2.901, 4.095, 13.633], [2.251, 5.004, 8.512], [7.91, 5.144, 7.962], [3.74, 7.646, 12.261], [3.472, 9.816, 7.993], [0.006, 9.395, 9.442], [0.383, 0.606, 16.842], [4.877, 9.624, 19.258], [1.201, 9.41, 23.984], [9.788, 4.45, 18.224], [9.596, 9.481, 16.908], [1.872, 4.257, 18.248], [7.194, 7.532, 18.241], [6.443, 5.912, 23.987], [2.281, 9.339, 20.298], [10.186, 2.592, 19.998], [1.515, 7.66, 22.167], [9.259, 9.415, 23.934], [9.255, 5.919, 23.941], [1.756, 7.574, 18.368], [2.106, 2.443, 20.452], [5.296, 0.662, 23.555], [4.046, 4.17, 21.974], [7.888, 5.916, 22.465], [7.344, 0.745, 18.336], [2.947, 9.29, 18.388], [4.045, 0.662, 21.969], [6.771, 4.164, 22.171], [8.527, 5.916, 18.885], [6.77, 0.664, 22.171], [3.868, 1.948, 14.83], [4.002, 5.922, 23.932], [7.202, 5.94, 20.379], [5.05, 2.363, 19.582], [5.3, 4.164, 23.559], [6.096, 0.696, 19.909], [6.77, 7.664, 22.173], [5.957, 4.049, 19.998], [1.519, 0.662, 22.167], [9.298, 0.664, 21.981], [9.257, 2.414, 23.936], [6.444, 9.414, 23.987], [1.516, 4.166, 22.161], [2.634, 9.412, 22.451], [4.003, 9.415, 23.924], [0.844, 0.824, 20.087], [3.532, 0.605, 13.317], [0.053, 0.662, 23.562], [9.297, 4.166, 21.982], [5.295, 7.663, 23.559], [2.181, 5.936, 20.372], [0.054, 4.163, 23.562], [9.736, 7.534, 18.457], [0.051, 7.661, 23.565], [1.777, 9.418, 16.591], [1.2, 5.909, 23.985], [7.341, 9.407, 20.31], [1.2, 2.416, 23.978], [9.812, 0.685, 18.652], [4.865, 5.574, 19.157], [8.708, 2.52, 18.636], [2.636, 5.914, 22.454], [7.886, 9.414, 22.463], [4.003, 2.415, 23.923], [0.967, 4.192, 20.007], [6.444, 2.414, 23.983], [1.897, 0.637, 18.38], [1.664, 3.022, 15.77], [7.888, 2.414, 22.461], [0.702, 7.534, 20.127], [2.635, 2.415, 22.449], [7.482, 2.408, 20.39], [9.747, 2.394, 16.841], [9.298, 7.661, 21.981], [10.103, 5.834, 20.241], [5.634, 7.576, 19.404], [8.736, 9.422, 18.793], [4.045, 7.662, 21.971], [3.088, 5.708, 17.729], [9.549, 6.239, 15.878], [10.275, 9.371, 20.136], [0.399, 7.8, 16.579], [9.619, 4.073, 14.579], [10.246, 0.574, 14.988], [4.243, 7.628, 17.872], [6.178, 6.057, 15.855], [9.438, 6.26, 13.781], [7.633, 0.375, 11.136], [7.294, 4.162, 18.432], [4.954, 6.852, 13.053], [0.214, 4.293, 16.389], [0.086, 8.363, 14.566], [7.459, 1.069, 15.18], [3.859, 4.479, 16.166], [5.832, 3.148, 11.184], [8.716, 7.056, 9.907]]}, "structure_after_r2SCAN": {"cell_angstrom": [10.5, 10.5, 29.0], "elements": "O O O O Si Si O Si Si Si Si O O Si O O O O Si O O O Si O O O Si Si O Si Si Si Si O O O O Si O O O Si O Si O O O O Si O O O O O O Si Si O Si O O O O O Si O O O O Si O O Hf O O O O O O O O O O O O O O Hf O Hf O Hf O O Hf O O O O O Hf Hf O Hf O O O O O Hf O Hf Hf Hf O Hf O Hf O Hf O O O O O O Hf Hf Hf O Hf O O O Hf Hf Hf O O O O Hf Hf O Zr O O Zr O O O Rb Zr O O O Zr O Rb O Rb Rb", "tags": "111001101011111101001001001001000101011101111011100000110100111010100101112111121122211222112212121121212222222112221212121211122212112121121112111111111111111111", "positions_angstrom": [[1.837, 4.212, 11.01], [1.291, 8.97, 11.384], [5.356, 0.594, 12.822], [1.158, 9.436, 7.091], [10.282, 9.322, 7.897], [6.248, 7.127, 12.351], [0.991, 5.904, 16.372], [3.871, 9.848, 6.405], [1.967, 3.32, 12.38], [7.702, 5.45, 6.356], [3.759, 0.226, 9.31], [3.944, 7.322, 10.609], [0.992, 6.573, 10.194], [-0.088, 9.784, 14.035], [3.688, 9.139, 12.692], [0.494, 2.831, 12.782], [6.388, 6.367, 6.157], [2.87, 1.995, 12.101], [8.786, 3.986, 8.749], [4.925, 8.612, 6.235], [10.312, 4.543, 9.062], [4.45, 1.598, 8.726], [5.206, 7.167, 6.918], [10.266, 0.838, 10.974], [5.641, 7.363, 8.483], [8.546, 9.056, 5.317], [0.97, 7.392, 11.603], [4.771, 2.083, 7.213], [7.656, 3.997, 5.622], [1.193, 5.02, 9.733], [1.164, 9.407, 5.479], [3.706, 4.853, 7.813], [9.131, 0.048, 5.72], [4.714, 5.065, 9.121], [3.899, 6.18, 6.877], [8.047, 3.572, 10.044], [9.299, 10.493, 7.349], [9.515, 3.392, 13.041], [6.404, 8.679, 11.943], [10.066, 7.209, 12.294], [9.624, 7.906, 7.436], [0.858, 10.23, 10.49], [2.204, 6.888, 12.53], [8.89, 0.703, 11.879], [4.907, 10.22, 10.345], [0.422, 7.996, 5.071], [2.246, 0.385, 9.935], [6.254, 6.282, 10.924], [5.097, 6.522, 9.782], [3.931, 3.467, 6.981], [6.352, 2.299, 7.081], [4.395, 0.877, 6.17], [0.125, 0.099, 5.013], [2.744, 9.601, 5.22], [9.28, 9.94, 12.823], [2.658, 3.304, 15.244], [9.46, 7.758, 5.801], [1.43, 10.261, 13.682], [7.792, 2.586, 6.427], [8.871, 6.288, 5.58], [9.225, 4.791, 12.308], [8.576, 2.084, 12.721], [7.328, 6.66, 13.424], [8.246, 1.367, 5.438], [5.975, 10.226, 11.61], [8.867, 2.793, 7.638], [2.579, 4.042, 13.725], [2.251, 5.004, 8.512], [7.91, 5.144, 7.962], [3.607, 7.629, 12.231], [3.472, 9.816, 7.993], [-0.059, 9.383, 9.443], [-0.281, 0.433, 16.956], [4.129, 9.478, 19.353], [0.342, 9.247, 24.068], [9.038, 4.31, 18.244], [8.916, 9.336, 16.944], [1.125, 4.138, 18.293], [6.45, 7.371, 18.292], [5.585, 5.749, 24.071], [1.469, 9.175, 20.401], [9.393, 2.463, 20.064], [0.657, 7.497, 22.251], [8.4, 9.252, 24.018], [8.396, 5.756, 24.026], [1.013, 7.425, 18.468], [1.298, 2.294, 20.526], [4.437, 0.499, 23.639], [3.187, 4.006, 22.058], [7.029, 5.752, 22.549], [6.598, 0.58, 18.378], [2.214, 9.135, 18.522], [3.187, 0.499, 22.053], [5.912, 4.001, 22.255], [7.789, 5.755, 18.963], [5.911, 0.5, 22.255], [3.436, 1.871, 14.92], [3.143, 5.759, 24.016], [6.436, 5.806, 20.447], [4.293, 2.208, 19.64], [4.441, 4.001, 23.643], [5.357, 0.555, 19.955], [5.911, 7.501, 22.257], [5.211, 3.876, 20.07], [0.66, 0.499, 22.251], [8.439, 0.5, 22.065], [8.399, 2.25, 24.02], [5.586, 9.251, 24.071], [0.657, 4.003, 22.245], [1.775, 9.248, 22.535], [3.144, 9.252, 24.008], [0.038, 0.67, 20.179], [3.25, 0.549, 13.381], [-0.806, 0.499, 23.646], [8.438, 4.003, 22.066], [4.436, 7.5, 23.643], [1.382, 5.773, 20.454], [-0.805, 4.0, 23.646], [8.986, 7.381, 18.525], [-0.808, 7.498, 23.649], [1.134, 9.277, 16.718], [0.341, 5.745, 24.069], [6.561, 9.221, 20.36], [0.342, 2.252, 24.062], [9.046, 0.534, 18.727], [4.124, 5.423, 19.278], [7.98, 2.378, 18.668], [1.777, 5.75, 22.538], [7.027, 9.251, 22.547], [3.144, 2.251, 24.007], [0.21, 4.042, 20.066], [5.585, 2.25, 24.067], [1.144, 0.485, 18.514], [1.168, 2.967, 15.794], [7.029, 2.25, 22.545], [-0.082, 7.384, 20.202], [1.776, 2.252, 22.533], [6.719, 2.238, 20.449], [9.138, 2.241, 16.902], [8.439, 7.497, 22.065], [9.318, 5.666, 20.324], [4.938, 7.434, 19.509], [7.977, 9.268, 18.837], [3.186, 7.499, 22.055], [2.459, 5.564, 17.828], [9.01, 6.126, 15.911], [9.462, 9.212, 20.219], [-0.244, 7.654, 16.689], [9.339, 3.999, 14.565], [9.887, 0.432, 15.029], [3.511, 7.471, 17.994], [5.582, 6.084, 15.782], [9.212, 6.195, 13.822], [7.447, 0.361, 11.164], [6.552, 4.002, 18.519], [4.8, 6.824, 13.031], [-0.319, 4.161, 16.496], [-0.318, 8.244, 14.635], [7.08, 0.912, 15.141], [3.335, 4.374, 16.318], [5.822, 3.148, 11.177], [8.645, 7.046, 9.917]]}, "run_times": ["melt and quench of 2 cells with the learned potential PET-MAD, 64 runs (162 atoms): 2,123 to 4,220 s each on 4 vCPUs (AMD EPYC, Intel Xeon).", "r²SCAN relaxation, 127 runs (162 atoms): 100 to 1,238 s each on 16 vCPUs (AMD EPYC, Intel Xeon).", "HSE06 single point, 4 runs (162 atoms): 411 to 592 s each on 16 vCPUs (AMD EPYC)."]}